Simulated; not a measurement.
{"formula": "Sr3Fe2RuO9", "space_group": "P-3m1", "property": "Bader charges", "method": {"name": "r²SCAN+U (U = 2.5 eV on Fe), with Bader's analysis of the density", "program": "our DFT code", "known_error": "In our tests on over 100 crystals, our DFT code's and VASP's mean charges of an element differed by 0.01 e in the median, and by about 0.3 e at most, in perchlorates, where our DFT code's match a calculation with all the electrons."}, "notes": ["A Bader charge is not an oxidation state: in a salt it's usually smaller, and in an alloy it also counts how the atoms share the space.", "Our own script averages the atoms' charges, and gives any maximum of the density on a bond between two like atoms of a non-metal or metalloid to those atoms.", "Electrons between the atoms, as in an electride, count as an atom's unless the density has a maximum there.", "The remaining notes are on the crystal's structure and ground state.", "r²SCAN+U can choose the wrong magnetic order, or give one to a crystal that really has none."], "caution": "The crystal's structure or ground state is in some doubt; see the notes after the results.", "values": {"mean_charges_e": {"Sr": 1.64, "Fe": 1.96, "Ru": 2.12, "O": -1.22}, "mean_basin_volumes_Å3": {"Sr": 15.5, "Fe": 6.9, "Ru": 9.3, "O": 12.1}}, "structure": {"cell": {"a": 5.513, "c": 6.772}, "sites": [["Sr", "1a", 0, 0, 0], ["Sr", "2d", "1/3", "2/3", 0.3293], ["Fe", "2d", "1/3", "2/3", 0.838], ["Ru", "1b", 0, 0, 0.5], ["O", "3e", 0.5, 0, 0], ["O", "6i", 0.1655, 0.8345, 0.665]], "relaxed_in": "r²SCAN+U (U = 2.5 eV on Fe)", "starting_structure": "a calculated one from the Alexandria database"}, "ground_state": {"method": "r²SCAN+U", "program": "our DFT code", "energy_above_hull_meV_per_atom": 17, "magnetic_order": "ferrimagnetic"}, "notes_on_the_results": {"notes": ["The remaining notes are on the crystal's structure and ground state.", "The crystal comes out as a metal with its U, which suits insulators: a U favours moments, and an order of charges or orbitals that would open a gap can be missed.", "The ground state leaves out spin–orbit coupling, which is strong on Ru, and can change or remove the moments, and with them the order and any gap."]}, "run_times": {"this_property": ["Our DFT code, r²SCAN+U single point with Bader charges (15 atoms, 486 k-points, spin-polarised): 26 s on 16 vCPUs (AMD EPYC)."]}}